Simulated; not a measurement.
{"formula": "Ti10CoSb5", "space_group": "I422", "property": "relaxed structure and formation energy", "method": {"name": "r²SCAN", "program": "dft", "known_error": "On magnetic metals in our tests, it missed measured formation enthalpies by 0.08 eV per atom and volumes by 2% on average. Its competing phases and elements may have used any of our builds. Put on one zero, their energies agreed within 0.13 meV per atom in nine of ten, but about one magnetic run in fifty ended in another state."}, "notes": ["A learned potential took the relaxation's first steps, and DFT finished it. No distortion of lower symmetry was looked for, except any that an order of spins or orbitals brings, so the crystal may be unstable against one.", "The values with spin–orbit coupling rest on a further run, with no atom moved and the spins started along c. All the others leave it out.", "The hull is built from a list of measured and predicted phases of these elements, in the same method. Most of those were relaxed by a learned potential and then loosely by DFT, which in a few left the potential's cell as it was.", "In our tests the cohesive energies of 22 transition metals missed by 0.4 eV per atom on average, and a compound carries its elements' errors in proportion.", "The states at the Fermi level are averaged over about 0.1 eV.", "A label such as Ti1 counts that element's sites, in the structure's order.", "The formation energy is relative to ω-Ti (lower in r²SCAN than its usual form), ferromagnetic fcc Co (lower in r²SCAN than its usual form) and rhombohedral Sb.", "Our list of phases has no other structure of this formula, so none was compared.", "r²SCAN puts the magnetic metals Cr, Fe and Co too low in energy beside many of their compounds, so one that has been made can seem unstable, most of all where that element is among its competing phases. In our tests, the formation energies of CoSb, Co₂P, Zr₂Co, HfCo₂, FeGe, FeSi and Cr₃Si lay about 0.1 to 0.2 eV per atom above measured ones, but those of Pt's alloys with Cr or Fe (CrPt₃, FePt, FePt₃ and Fe₃Pt) lay about as far below.", "r²SCAN can give a metal moments that are too large, or that the real one lacks, and can choose the wrong order."], "caution": "Some of these results are doubtful; see the notes after them.", "structure": {"cell": {"a": 10.45, "c": 5.228}, "sites": [["Ti", "4c", 0, 0.5, 0], ["Ti", "16k", 0.0748, 0.2177, 0.2384], ["Co", "2a", 0, 0, 0], ["Sb", "2b", 0, 0, 0.5], ["Sb", "8j", 0.1636, 0.6636, 0.25]], "relaxed_in": "r²SCAN", "before_relaxation": {"source": "a calculated one, made by putting other elements into a structure from the Materials Project or the Crystallography Open Database and relaxing it with the learned potential PET-OMat", "space_group": "I422", "cell": {"a": 10.49, "c": 5.21}, "sites": [["Ti", "4c", 0, 0.5, 0], ["Ti", "16k", 0.0743, 0.2176, 0.2395], ["Co", "2a", 0, 0, 0], ["Sb", "2b", 0, 0, 0.5], ["Sb", "8j", 0.1641, 0.6641, 0.25]]}}, "values": {"formation_energy_eV_per_atom": -0.547, "energy_above_hull_meV_per_atom": 5, "cohesive_energy_eV_per_atom": 4.57, "band_gap_eV": 0.0, "states_at_fermi_level_per_eV_per_atom": 0.76, "unenhanced_sommerfeld_coefficient_mJ_per_K2_per_mol_of_atoms": 1.79, "density_g_per_cm3": 6.67, "volume_Å3_per_atom": 17.84, "magnetic_order": "antiferromagnetic", "kind_of_order_is_decided_in_this_method": false, "net_moment_μB_per_formula_unit": 0.0, "formation_energy_with_spin_orbit_eV_per_atom": -0.546, "band_gap_with_spin_orbit_eV": 0.0, "states_at_fermi_level_with_spin_orbit_per_eV_per_atom": 0.76, "dimensions_of_bonding": 3, "is_polar": false, "nearest_neighbours_Å": {"Co–Sb": 2.61, "Ti–Ti": 2.61, "Ti–Co": 2.71, "Ti–Sb": 2.75}, "neighbours": {"Ti1": "10 Ti (2 at 2.61, 4 at 3.30 and 4 at 3.34 Å) and 4 Sb at 2.75 Å", "Ti2": "1 Co at 2.71 Å, 5 Sb at 2.77 to 3.09 Å and 9 Ti at 2.94 to 3.46 Å", "Co": "2 Sb at 2.61 Å and 8 Ti at 2.71 Å", "Sb1": "2 Co at 2.61 Å and 8 Ti at 2.77 Å", "Sb2": "10 Ti at 2.75 to 3.09 Å"}, "shortest_distances_of_other_pairs_Å": {"Sb–Sb": 3.66}, "lowest_mixture_of_other_formulas": [{"formula": "Ti2Sb", "space_group": "Cmce", "share_of_atoms": 0.844, "formation_energy_eV_per_atom": -0.551, "structure_is_from": "our own calculations"}, {"formula": "TiCoSb", "space_group": "F-43m", "share_of_atoms": 0.094, "formation_energy_eV_per_atom": -0.658, "structure_is_from": "the Materials Project"}, {"formula": "TiCo", "space_group": "Pm-3m", "share_of_atoms": 0.062, "formation_energy_eV_per_atom": -0.408, "structure_is_from": "the Materials Project"}], "energy_above_that_mixture_meV_per_atom": 5}, "notes_on_the_results": {"notes": ["The relaxed crystal is itself among the listed phases, one built by analogy with a form of Ti₁₀CrSb₅.", "The magnetic order is undecided, since the lowest states are too close to rank with confidence.", "A non-collinear magnetic order, of which none was calculated, is likely to be lower.", "In its magnetic order, a distortion shifts atoms by up to 0.01 Å, which is averaged out in the structure that is given."]}, "run_times": {"relaxation_and_ground_state": ["The learned potential PET-OMat, first guess at the structure, which DFT may not use (16 atoms): 12 s on 4 vCPUs (AMD EPYC).", "r²SCAN single point, 3 runs (16 atoms): from 30 s (160 k-points, light settings) to 54 s (160 k-points, spin-polarised, light settings) on 4 vCPUs (AMD EPYC), summing to 1.9 min.", "r²SCAN single point, 9 runs (spin-polarised): from 16 s (16 atoms, 192 k-points, light settings) to 4.9 min (64 atoms, 48 k-points, light settings) on 16 vCPUs (AMD EPYC), summing to 12 min.", "r²SCAN relaxation, 2 runs (spin-polarised, 4 steps): 31 s (16 atoms, 160 k-points) and 2.3 min (32 atoms, 72 k-points) on 16 vCPUs (AMD EPYC).", "r²SCAN single point with band energies (32 atoms, 180 k-points, bands at 140 k-points, spin-polarised): 5.1 min on 16 vCPUs (AMD EPYC).", "r²SCAN single point with density of states (32 atoms, 32 k-points, 256-point k-mesh for the density of states, spin-polarised): 86 s on 16 vCPUs (AMD EPYC).", "r²SCAN+SOC single point with density of states (32 atoms, 32 k-points, 256-point k-mesh for the density of states): 3.7 min on 16 vCPUs (AMD EPYC).", "Together these used 6.9 vCPU-hours."]}}